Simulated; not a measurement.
{"material": "amorphous Hf₀.₅In₀.₅O₁.₅N₀.₁₇ on 4H-SiC", "family": "amorphous insulators on GaN and silicon carbide", "design": {"channel": "4H-SiC", "host": "Hf", "guest": "In", "share": 0.5, "nitrogen": 0.1}, "what": "one cell of amorphous Hf₀.₅In₀.₅O₁.₅N₀.₁₇", "formula": "Hf21In21N7O63", "method": "Quenched from the melt with the learned potential PET-MAD, which also gave the vibrations, and relaxed with its cell in r²SCAN (our DFT code). The gap with vibrations is from one snapshot, so its difference from the gap at rest is noisy. A gap is at Γ. It passes over one filled level for every 20 anions, and up to as many empty ones that are spread over fewer than ten atoms. The optical permittivity is from r²SCAN in VASP.", "check_against_measurements": {"summary": "Barriers for holes were compared with 18 photoemission values from three groups, mostly of simple oxides on GaN. A change of insulator within one group's values was 0.63 eV off, against 1.03 eV for predicting no change, but among the metal oxides alone it was hardly better than predicting no change. Barriers for electrons failed the same check (1.6 eV off, no better than no change), and oxynitrides, the interface's own dipole and the other properties are unchecked.", "properties": {"barrier for holes": {"bar": "missed, with an error in a change of 0.63 eV, where 0.5 was allowed and predicting no change gives 1.03", "least_change_taken_as_resolved": "0.65 eV"}}, "failed": {"barrier for electrons": "an error in a change of 1.63 eV, against a bar of 0.50 and 1.60 for predicting no change"}}, "known_limit": "Against 12 measured cases on GaN and SiC, ten of this method's conduction edges were within about 0.8 eV, as often high as low. MgO's was about 3 eV too low, and that of an oxide of Al and Ti 1.5 eV too high. So a change in the barrier for electrons between insulators was no better than predicting none.", "caveats": ["By our own rule, a cell is partly crystallised if its cations' strongest Bragg peak is over half a perfect crystal's. Glassy ones have 0.15 to 0.4 of it, and some lie between.", "The hybrid's gaps of these glasses can miss those of real films by about 2 eV either way. Silica's is 9.9 eV against a measured 8.9 (Afanas'ev and Stesmans, 2000), and MgO's barriers on GaN are 2.3 eV for holes and 0.1 for electrons, against a measured 1.2 and 2.8 (Supardan and colleagues, 2019)."], "quench_ps": 14.1, "partly_crystallised": false, "density_g_cm3": 7.839, "optical_permittivity_zz": 4.373, "gap_ev": {"r2scan": 2.347, "hse06": 3.282, "dielectric_dependent_pbe0": 3.833, "dielectric_dependent_pbe0_with_vibrations": 3.708}, "cations": {"Hf": {"anions_around": 6.333, "median_bond_angstrom": 2.128}, "In": {"anions_around": 5.0, "median_bond_angstrom": 2.15}}, "largest_force_left_ev_angstrom": 0.054, "structure_from_learned_potential": {"lattice_angstrom": [[11.555, 0.0, 0.0], [0.0, 11.555, 0.0], [0.0, 0.0, 11.555]], "sites_fractional": [["N", 0.3435, 0.5888, 0.3582], ["O", 0.4426, 0.8434, 0.9238], ["In", 0.2425, 0.3572, 0.6653], ["In", 0.3427, 0.0747, 0.6245], ["Hf", 0.3667, 0.5917, 0.7907], ["O", 0.1122, 0.4561, 0.4646], ["O", 0.1091, 0.3759, 0.1861], ["Hf", 0.4471, 0.0434, 0.3168], ["Hf", 0.4027, 0.8686, 0.0915], ["O", 0.3877, 0.5228, 0.9511], ["Hf", 0.4924, 0.2905, 0.7566], ["O", 0.4044, 0.2657, 0.0532], ["O", 0.8103, 0.9882, 0.4401], ["Hf", 0.7896, 0.9712, 0.6378], ["Hf", 0.9722, 0.2161, 0.0819], ["Hf", 0.7648, 0.2218, 0.7857], ["In", 0.2407, 0.5816, 0.0418], ["O", 0.3628, 0.0271, 0.793], ["Hf", 0.2897, 0.8663, 0.8149], ["O", 0.9223, 0.4994, 0.3091], ["O", 0.2343, 0.6801, 0.8644], ["O", 0.8393, 0.1045, 0.2084], ["In", 0.7369, 0.5902, 0.881], ["In", 0.036, 0.1645, 0.6486], ["O", 0.0829, 0.1127, 0.8164], ["O", 0.8268, 0.0574, 0.7991], ["O", 0.0655, 0.5884, 0.0112], ["Hf", 0.9845, 0.4935, 0.1416], ["O", 0.5973, 0.2081, 0.8663], ["O", 0.7722, 0.8408, 0.2107], ["O", 0.2894, 0.908, 0.2416], ["O", 0.9477, 0.7655, 0.4891], ["O", 0.1947, 0.7541, 0.464], ["O", 0.7839, 0.4009, 0.8515], ["In", 0.6207, 0.8782, 0.8976], ["In", 0.582, 0.7673, 0.6453], ["In", 0.9304, 0.3809, 0.4496], ["O", 0.6179, 0.4756, 0.9683], ["O", 0.0917, 0.4348, 0.7116], ["O", 0.9903, 0.0417, 0.0315], ["O", 0.629, 0.9192, 0.7255], ["Hf", 0.972, 0.9723, 0.8552], ["O", 0.0242, 0.2174, 0.4618], ["O", 0.3296, 0.057, 0.4473], ["N", 0.3244, 0.2778, 0.8011], ["O", 0.158, 0.1979, 0.0429], ["In", 0.3441, 0.6717, 0.5253], ["In", 0.8623, 0.6394, 0.3924], ["O", 0.2739, 0.5435, 0.6449], ["O", 0.2308, 0.9149, 0.6445], ["In", 0.166, 0.0192, 0.1369], ["O", 0.4798, 0.0248, 0.1447], ["O", 0.2916, 0.7347, 0.1065], ["O", 0.5349, 0.7808, 0.156], ["O", 0.3997, 0.7483, 0.7198], ["Hf", 0.1869, 0.15, 0.3941], ["Hf", 0.9188, 0.1019, 0.3682], ["N", 0.6255, 0.3001, 0.1189], ["Hf", 0.0876, 0.8708, 0.5481], ["O", 0.603, 0.4121, 0.4584], ["N", 0.8021, 0.2461, 0.4189], ["In", 0.536, 0.5663, 0.3656], ["O", 0.4795, 0.2008, 0.6067], ["O", 0.2906, 0.1255, 0.2391], ["O", 0.7378, 0.8151, 0.5503], ["O", 0.2686, 0.9763, 0.9955], ["O", 0.5455, 0.9159, 0.38], ["O", 0.3211, 0.4509, 0.1587], ["O", 0.1206, 0.6008, 0.2323], ["O", 0.6579, 0.331, 0.6705], ["Hf", 0.6356, 0.2419, 0.5116], ["In", 0.9609, 0.42, 0.8222], ["Hf", 0.2633, 0.2794, 0.1573], ["In", 0.8313, 0.9545, 0.0876], ["O", 0.5619, 0.1654, 0.3638], ["O", 0.117, 0.8748, 0.8447], ["Hf", 0.7635, 0.3766, 0.0275], ["In", 0.2469, 0.7358, 0.2838], ["O", 0.0617, 0.1328, 0.2465], ["Hf", 0.2108, 0.4768, 0.321], ["O", 0.8967, 0.5411, 0.5515], ["Hf", 0.8645, 0.7032, 0.6539], ["O", 0.974, 0.9944, 0.6327], ["O", 0.8704, 0.3334, 0.1709], ["O", 0.0534, 0.7252, 0.6755], ["Hf", 0.7026, 0.8559, 0.375], ["In", 0.5648, 0.1469, 0.0384], ["O", 0.9226, 0.8431, 0.9686], ["Hf", 0.4898, 0.4297, 0.0729], ["O", 0.829, 0.2159, 0.97], ["N", 0.519, 0.6456, 0.5323], ["O", 0.2064, 0.1959, 0.5805], ["O", 0.0791, 0.9996, 0.4258], ["O", 0.7192, 0.1297, 0.6235], ["O", 0.9148, 0.6033, 0.8094], ["O", 0.9811, 0.3763, 0.9952], ["In", 0.7177, 0.25, 0.2604], ["O", 0.8148, 0.5465, 0.0785], ["O", 0.5627, 0.5409, 0.1867], ["O", 0.8661, 0.8449, 0.7474], ["In", 0.2469, 0.1409, 0.8901], ["In", 0.0882, 0.5732, 0.5947], ["Hf", 0.6719, 0.6831, 0.1508], ["O", 0.6774, 0.0045, 0.006], ["O", 0.4778, 0.464, 0.7345], ["O", 0.256, 0.3069, 0.3436], ["In", 0.6189, 0.5054, 0.6182], ["O", 0.6888, 0.7337, 0.9789], ["N", 0.7003, 0.6383, 0.7117], ["N", 0.6964, 0.6763, 0.3364], ["O", 0.9122, 0.2782, 0.7051], ["In", 0.0394, 0.7149, 0.8849]]}, "structure_after_r2scan": {"lattice_angstrom": [[11.449, 0.054, -0.18], [0.054, 11.595, 0.177], [-0.18, 0.177, 11.599]], "sites_fractional": [["N", 0.3412, 0.5869, 0.3539], ["O", 0.439, 0.8467, 0.9306], ["In", 0.2307, 0.3581, 0.6441], ["In", 0.3473, 0.0736, 0.6245], ["Hf", 0.3642, 0.5871, 0.7881], ["O", 0.132, 0.443, 0.4859], ["O", 0.115, 0.3819, 0.1859], ["Hf", 0.449, 0.0436, 0.3186], ["Hf", 0.399, 0.8698, 0.0953], ["O", 0.3874, 0.5148, 0.9488], ["Hf", 0.4897, 0.2936, 0.7513], ["O", 0.4033, 0.2653, 0.0519], ["O", 0.8077, 0.9893, 0.4412], ["Hf", 0.7864, 0.9741, 0.6378], ["Hf", 0.9747, 0.217, 0.0802], ["Hf", 0.7656, 0.2237, 0.7817], ["In", 0.2481, 0.5807, 0.0386], ["O", 0.3596, 0.0253, 0.7938], ["Hf", 0.2907, 0.8628, 0.8122], ["O", 0.9249, 0.4827, 0.3181], ["O", 0.2339, 0.6776, 0.8633], ["O", 0.8359, 0.1005, 0.2088], ["In", 0.737, 0.5964, 0.8835], ["In", 0.0351, 0.1581, 0.6476], ["O", 0.0831, 0.1102, 0.8177], ["O", 0.8306, 0.0588, 0.7959], ["O", 0.0694, 0.5926, 0.0237], ["Hf", 0.9826, 0.494, 0.1462], ["O", 0.598, 0.2094, 0.8626], ["O", 0.7765, 0.8377, 0.2121], ["O", 0.283, 0.9048, 0.2403], ["O", 0.9418, 0.7671, 0.4836], ["O", 0.1877, 0.7504, 0.4621], ["O", 0.7834, 0.4013, 0.8443], ["In", 0.6144, 0.8829, 0.8955], ["In", 0.5786, 0.7696, 0.6443], ["In", 0.9214, 0.3723, 0.4674], ["O", 0.6186, 0.4771, 0.9652], ["O", 0.1043, 0.4478, 0.7308], ["O", 0.9931, 0.0413, 0.0354], ["O", 0.6248, 0.9217, 0.7222], ["Hf", 0.9744, 0.971, 0.8604], ["O", 0.0229, 0.2159, 0.4589], ["O", 0.3326, 0.0512, 0.4487], ["N", 0.3199, 0.279, 0.7861], ["O", 0.1566, 0.2073, 0.0397], ["In", 0.3443, 0.6696, 0.5173], ["In", 0.8746, 0.6325, 0.3875], ["O", 0.2757, 0.5498, 0.6399], ["O", 0.2334, 0.9075, 0.6428], ["In", 0.1651, 0.0217, 0.1377], ["O", 0.4809, 0.0224, 0.1488], ["O", 0.2867, 0.7342, 0.1072], ["O", 0.5339, 0.7779, 0.1608], ["O", 0.4082, 0.7445, 0.7306], ["Hf", 0.1868, 0.1476, 0.3936], ["Hf", 0.9173, 0.0996, 0.368], ["N", 0.6294, 0.2961, 0.1112], ["Hf", 0.0858, 0.868, 0.547], ["O", 0.5985, 0.4172, 0.4579], ["N", 0.7967, 0.2423, 0.421], ["In", 0.5356, 0.5722, 0.3604], ["O", 0.476, 0.2052, 0.6026], ["O", 0.2915, 0.1257, 0.2406], ["O", 0.7372, 0.8172, 0.5546], ["O", 0.2706, 0.9871, 0.0003], ["O", 0.5515, 0.9145, 0.3803], ["O", 0.327, 0.4501, 0.162], ["O", 0.1029, 0.602, 0.2533], ["O", 0.6567, 0.3322, 0.6663], ["Hf", 0.6289, 0.2463, 0.5078], ["In", 0.9609, 0.4217, 0.8186], ["Hf", 0.265, 0.2817, 0.1573], ["In", 0.8322, 0.9546, 0.0894], ["O", 0.5556, 0.1697, 0.3616], ["O", 0.1193, 0.8726, 0.8486], ["Hf", 0.7662, 0.3767, 0.0202], ["In", 0.2342, 0.7327, 0.2805], ["O", 0.0617, 0.1379, 0.2451], ["Hf", 0.2089, 0.4723, 0.3268], ["O", 0.9035, 0.5389, 0.5549], ["Hf", 0.8623, 0.707, 0.6538], ["O", 0.9729, 0.9911, 0.629], ["O", 0.8733, 0.33, 0.1688], ["O", 0.0512, 0.7276, 0.6745], ["Hf", 0.7089, 0.8519, 0.377], ["In", 0.5624, 0.1451, 0.0372], ["O", 0.9258, 0.8442, 0.9749], ["Hf", 0.4947, 0.4286, 0.0732], ["O", 0.8324, 0.2154, 0.9651], ["N", 0.521, 0.653, 0.5253], ["O", 0.2044, 0.1862, 0.5776], ["O", 0.0752, 0.9985, 0.423], ["O", 0.7156, 0.1326, 0.623], ["O", 0.9151, 0.6059, 0.8132], ["O", 0.9745, 0.3828, 0.9962], ["In", 0.72, 0.2523, 0.2585], ["O", 0.8141, 0.5474, 0.0778], ["O", 0.5692, 0.5388, 0.1846], ["O", 0.8665, 0.8446, 0.7493], ["In", 0.2502, 0.1458, 0.8903], ["In", 0.09, 0.5762, 0.5981], ["Hf", 0.6747, 0.6851, 0.1525], ["O", 0.6753, 0.005, 0.0037], ["O", 0.4811, 0.4675, 0.7328], ["O", 0.2578, 0.3035, 0.3458], ["In", 0.6192, 0.5091, 0.617], ["O", 0.6855, 0.7368, 0.9792], ["N", 0.7005, 0.6394, 0.7114], ["N", 0.7025, 0.6726, 0.3392], ["O", 0.914, 0.2831, 0.6931], ["In", 0.0402, 0.7137, 0.8886]]}, "run_times": ["r²SCAN and HSE06 on the channel's crystal in our DFT code (8 atoms): 8 s on 16 vCPUs (Intel Xeon).", "melt, quench and vibrations of the glass with PET-MAD, 6 runs (112 atoms): 1,562 to 2,369 s each on 4 vCPUs (AMD EPYC, Intel Xeon).", "r²SCAN relaxation of the glass in our DFT code, 6 runs (112 atoms): 341 to 787 s each on 16 vCPUs (Intel Xeon).", "levels of the glass in our DFT code, once with HSE06 and twice with dielectric-dependent PBE0, 6 runs (112 atoms): 690 to 1,390 s each on 16 vCPUs (Intel Xeon).", "melt and quench of the insulator on the channel with PET-MAD, 10 runs (281 atoms): 722 to 1,488 s each on 16 vCPUs (AMD EPYC, Intel Xeon).", "r²SCAN relaxation of the stack in our DFT code, 10 runs (377 atoms): 362 to 804 s each on 16 vCPUs (Intel Xeon)."]}